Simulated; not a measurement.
{"formula": "Co4Ni7Cu", "space_group": "P-3m1", "property": "plasma frequency and Fermi velocity", "method": {"name": "r²SCAN", "program": "The DFT code and BoltzTraP2 26.3.1", "known_error": "In our tests on 28 metals, its plasma frequencies missed the measured ones by 13% in the median and were mostly too high, most of all in the magnets Fe and FeSn, at 1.7 and 2.6 times the measured."}, "notes": ["BoltzTraP2 interpolated the bands from 1262 irreducible k-points. The sums over the Fermi surface are at 300 K, without spin–orbit coupling. The plasma frequency is Drude's, unscreened. All electrons are taken to have one mean free path λ, which isn't calculated. Correlations that make electrons heavier are left out.", "These are the figures of the magnetic order that is given, and can change much with that order.", "The remaining notes are on the crystal's structure and ground state.", "r²SCAN puts the magnetic metals Cr, Fe and Co too low in energy beside many of their compounds, so one that has been made can seem unstable, most of all where that element is among its competing phases.", "r²SCAN can give a metal moments that are too large, or that the real one lacks, and can choose the wrong order."], "caution": "The crystal's structure or ground state is in some doubt; see the notes after the results.", "values": {"plasma_frequency_eV": 6.92, "rms_fermi_velocity_1e5_m_per_s": 4.57, "resistivity_times_mean_free_path_1e-16_ohm_m2": 5.91, "lowest_plasma_frequency_eV": 5.49, "highest_plasma_frequency_eV": 7.53, "resistivity_times_mean_free_path_along_best_axis_1e-16_ohm_m2": 4.57, "resistivity_times_mean_free_path_along_worst_axis_1e-16_ohm_m2": 14.2, "spin_polarisation_of_current_percent": 42}, "structure": {"cell": {"a": 2.458, "c": 24.39}, "sites": [["Co", "2d", "1/3", "2/3", 0.0833], ["Co", "2d", "1/3", "2/3", 0.3324], ["Ni", "1a", 0, 0, 0], ["Ni", "2c", 0, 0, 0.2495], ["Ni", "2d", "1/3", "2/3", 0.5853], ["Ni", "2d", "1/3", "2/3", 0.8339], ["Cu", "1b", 0, 0, 0.5]], "relaxed_in": "r²SCAN", "starting_structure": "a calculated one from the Alexandria database"}, "ground_state": {"method": "r²SCAN", "program": "dft", "energy_above_hull_meV_per_atom": 29, "magnetic_order": "ferromagnetic", "kind_of_order_is_decided_in_this_method": false}, "notes_on_the_results": {"notes": ["The plasma frequency is 7.53 eV in the ab plane and 5.49 along c, with a root mean square of 6.92.", "The resistivity times λ is 4.57 × 10⁻¹⁶ Ω m² in the ab plane and 14.2 along c, with a harmonic mean of 5.91.", "The mean plasma frequency is 5.82 eV for the majority spin and 3.73 eV for the minority spin, which add in squares. In these sums the two spins have 0.14 and 0.79 states per eV and atom, with root-mean-square velocities of 9.95 and 2.68 × 10⁵ m/s. With one relaxation time, the current's spin polarisation is 42%, in favour of the majority spin.", "The remaining notes are on the crystal's structure and ground state.", "The magnetic order is undecided, since the lowest states are too close to rank with confidence."]}, "run_times": {"this_property": ["r²SCAN single point with band energies, 15 runs (12 atoms, 800 k-points, spin-polarised): from 27 s (bands at 80 k-points) to 43 s (bands at 253 k-points) on 16 vCPUs (AMD EPYC), summing to 8.6 min.", "BoltzTraP2, band interpolation and Boltzmann transport, 4 runs (12 atoms, 34 bands): from 68 s (80 irreducible k-points) to 91 s (1,262 irreducible k-points) on 4 vCPUs (AMD EPYC), summing to 5.2 min.", "Together these used 2.6 vCPU-hours."]}}